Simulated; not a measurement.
{"formula": "SrLa7Cu4Sn4O24", "space_group": "Pm", "property": "electric field gradients and quadrupole couplings", "method": {"name": "r²SCAN", "program": "dft", "known_error": "In our tests on 74 crystals, none a known magnet or with a U, 83 quadrupole couplings lay typically 10% from the measured ones, but small ones can be far off, and in four salts with nearly degenerate d orbitals Fe's Mössbauer splittings were mostly 1.6 to 3 times too large."}, "notes": ["The gradients are for atoms at rest. Vzz is the tensor's principal value of largest size. A coupling is the size of eQVzz/h, for the isotope's tabulated quadrupole moment Q (Stone, IAEA, INDC(NDS)-0833, 2021). A site's number counts its element's sites in the structure's order.", "Spin–orbit coupling is left out, which can move the gradients at and beside Sn. In our tests it moved some heavy elements' by next to nothing, and Bi's in Bi₂Se₃ by over half.", "The gradients are those of the magnetic state, whose order, uneven filling of the orbitals or slight distortion can give a site a gradient or an asymmetry that the structure's symmetry forbids. Where it makes a site's atoms differ, the largest is given. An NQR line leaves out the hyperfine field of that order, which would split it.", "The remaining notes are on the crystal's structure and ground state.", "Without a U, r²SCAN can turn an insulating oxide or halide with moments into a metal.", "r²SCAN can give a metal moments that are too large, or that the real one lacks, and can choose the wrong order."], "caution": "Some of these results are doubtful; see the notes after them.", "structure": {"cell": {"a": 7.818, "b": 7.821, "c": 8.425, "beta": 91.08}, "sites": [["Sr", "1a", -0.0016, 0, 0.0006], ["La", "1a", 0.0039, 0, 0.4399], ["La", "1a", 0.49, 0, 0.4325], ["La", "1a", 0.5081, 0, 0.9926], ["La", "1b", 0.4468, 0.5, 0.02], ["La", "1b", 0.4472, 0.5, 0.4686], ["La", "1b", 0.9392, 0.5, 0.475], ["La", "1b", 0.9562, 0.5, 0.0337], ["Cu", "2c", 0.2242, 0.2493, 0.2311], ["Cu", "2c", 0.7245, 0.2497, 0.2322], ["Sn", "2c", 0.2224, 0.2489, 0.7341], ["Sn", "2c", 0.7246, 0.2497, 0.7344], ["O", "1a", 0.2069, 0, 0.2227], ["O", "1a", 0.258, 0, 0.8107], ["O", "1a", 0.6477, 0, 0.7], ["O", "1a", 0.7477, 0, 0.2631], ["O", "1b", 0.1934, 0.5, 0.6523], ["O", "1b", 0.2496, 0.5, 0.2509], ["O", "1b", 0.6975, 0.5, 0.2095], ["O", "1b", 0.803, 0.5, 0.7655], ["O", "2c", 0.1765, 0.3048, 0.9648], ["O", "2c", 0.2764, 0.2024, 0.5018], ["O", "2c", 0.4742, 0.2237, 0.1977], ["O", "2c", 0.4746, 0.3037, 0.7915], ["O", "2c", 0.6778, 0.2961, 0.4971], ["O", "2c", 0.761, 0.211, 0.9716], ["O", "2c", 0.9721, 0.2017, 0.6655], ["O", "2c", 0.9744, 0.2785, 0.2698]], "relaxed_in": "r²SCAN", "starting_structure": "a calculated one from the Materials Project"}, "values": {"sites": {"Sr": {"Vzz_1e21_V_per_m2": -8.62, "asymmetry": 0.92, "isotope": "87Sr", "quadrupole_coupling_size_MHz": 63.5, "highest_NQR_line_MHz": 9.82}, "La1": {"Vzz_1e21_V_per_m2": 12.1, "asymmetry": 0.85, "isotope": "139La", "quadrupole_coupling_size_MHz": 60.3, "highest_NQR_line_MHz": 11.9}, "La2": {"Vzz_1e21_V_per_m2": -10.8, "asymmetry": 0.76, "isotope": "139La", "quadrupole_coupling_size_MHz": 54.0, "highest_NQR_line_MHz": 10.9}, "La3": {"Vzz_1e21_V_per_m2": -5.95, "asymmetry": 0.32, "isotope": "139La", "quadrupole_coupling_size_MHz": 29.7, "highest_NQR_line_MHz": 6.29}, "La4": {"Vzz_1e21_V_per_m2": 12.5, "asymmetry": 0.99, "isotope": "139La", "quadrupole_coupling_size_MHz": 62.3, "highest_NQR_line_MHz": 11.9}, "La5": {"Vzz_1e21_V_per_m2": -19.7, "asymmetry": 0.92, "isotope": "139La", "quadrupole_coupling_size_MHz": 97.9, "highest_NQR_line_MHz": 19.1}, "La6": {"Vzz_1e21_V_per_m2": -6.74, "asymmetry": 0.71, "isotope": "139La", "quadrupole_coupling_size_MHz": 33.5, "highest_NQR_line_MHz": 6.8}, "La7": {"Vzz_1e21_V_per_m2": -10.4, "asymmetry": 0.89, "isotope": "139La", "quadrupole_coupling_size_MHz": 51.9, "highest_NQR_line_MHz": 10.2}, "Cu1": {"Vzz_1e21_V_per_m2": -12.3, "asymmetry": 0.08, "Vzz_axis": "at 88° to its shortest bond (to O)", "isotope": "63Cu", "quadrupole_coupling_size_MHz": 65.3, "highest_NQR_line_MHz": 32.7}, "Cu2": {"Vzz_1e21_V_per_m2": -9.04, "asymmetry": 0.07, "Vzz_axis": "at 88° to its shortest bond (to O)", "isotope": "63Cu", "quadrupole_coupling_size_MHz": 48.1, "highest_NQR_line_MHz": 24.1}, "Sn1": {"Vzz_1e21_V_per_m2": -7.3, "asymmetry": 0.29}, "Sn2": {"Vzz_1e21_V_per_m2": -5.76, "asymmetry": 0.5}, "O1": {"Vzz_1e21_V_per_m2": 11.4, "asymmetry": 0.12, "isotope": "17O", "quadrupole_coupling_size_MHz": 7.05, "highest_NQR_line_MHz": 2.11}, "O2": {"Vzz_1e21_V_per_m2": 7.01, "asymmetry": 0.47, "isotope": "17O", "quadrupole_coupling_size_MHz": 4.34, "highest_NQR_line_MHz": 1.25}, "O3": {"Vzz_1e21_V_per_m2": 6.94, "asymmetry": 0.17, "isotope": "17O", "quadrupole_coupling_size_MHz": 4.3, "highest_NQR_line_MHz": 1.28}, "O4": {"Vzz_1e21_V_per_m2": 10.4, "asymmetry": 0.16, "isotope": "17O", "quadrupole_coupling_size_MHz": 6.46, "highest_NQR_line_MHz": 1.93}, "O5": {"Vzz_1e21_V_per_m2": 5.88, "asymmetry": 0.34, "isotope": "17O", "quadrupole_coupling_size_MHz": 3.64, "highest_NQR_line_MHz": 1.07}, "O6": {"Vzz_1e21_V_per_m2": 9.58, "asymmetry": 0.08, "isotope": "17O", "quadrupole_coupling_size_MHz": 5.93, "highest_NQR_line_MHz": 1.78}, "O7": {"Vzz_1e21_V_per_m2": 10.4, "asymmetry": 0.06, "isotope": "17O", "quadrupole_coupling_size_MHz": 6.47, "highest_NQR_line_MHz": 1.94}, "O8": {"Vzz_1e21_V_per_m2": 6.77, "asymmetry": 0.16, "isotope": "17O", "quadrupole_coupling_size_MHz": 4.19, "highest_NQR_line_MHz": 1.25}, "O9": {"Vzz_1e21_V_per_m2": 6.93, "asymmetry": 0.19, "isotope": "17O", "quadrupole_coupling_size_MHz": 4.29, "highest_NQR_line_MHz": 1.28}, "O10": {"Vzz_1e21_V_per_m2": 6.2, "asymmetry": 0.36, "isotope": "17O", "quadrupole_coupling_size_MHz": 3.84, "highest_NQR_line_MHz": 1.12}, "O11": {"Vzz_1e21_V_per_m2": 9.9, "asymmetry": 0.14, "isotope": "17O", "quadrupole_coupling_size_MHz": 6.13, "highest_NQR_line_MHz": 1.83}, "O12": {"Vzz_1e21_V_per_m2": 6.92, "asymmetry": 0.21, "isotope": "17O", "quadrupole_coupling_size_MHz": 4.28, "highest_NQR_line_MHz": 1.27}, "O13": {"Vzz_1e21_V_per_m2": 6.09, "asymmetry": 0.22, "isotope": "17O", "quadrupole_coupling_size_MHz": 3.77, "highest_NQR_line_MHz": 1.12}, "O14": {"Vzz_1e21_V_per_m2": 7.47, "asymmetry": 0.29, "isotope": "17O", "quadrupole_coupling_size_MHz": 4.62, "highest_NQR_line_MHz": 1.36}, "O15": {"Vzz_1e21_V_per_m2": 7.04, "asymmetry": 0.35, "isotope": "17O", "quadrupole_coupling_size_MHz": 4.36, "highest_NQR_line_MHz": 1.28}, "O16": {"Vzz_1e21_V_per_m2": 9.8, "asymmetry": 0.12, "isotope": "17O", "quadrupole_coupling_size_MHz": 6.07, "highest_NQR_line_MHz": 1.81}}}, "ground_state": {"method": "r²SCAN", "program": "dft", "energy_above_hull_meV_per_atom": 27, "magnetic_order": "antiferromagnetic"}, "notes_on_the_results": {"notes": ["By Löwdin's projections, Cu1's d orbitals hold 9.29 electrons, and dxy + dx²−y² − (dxz + dyz)/2 − dz² is −0.47, with z along the axis of Vzz; Cu2's d orbitals hold 9.25 electrons, and dxy + dx²−y² − (dxz + dyz)/2 − dz² is −0.37, with z along the axis of Vzz. These counts move charge from anions to cations, so they compare only between sites with like neighbours, and to about 0.03 electron. A positive imbalance makes Vzz more positive, but uneven p orbitals, which aren't counted, often outweigh it.", "At Sr, La1, La2, La3, La4, La5, La6, La7, Sn1, Sn2, O1, O2, O3, O4, O5, O6, O7, O8, O9, O10, O11, O12, O13, O14, O15 and O16, a coarser mesh of k-points may change the gradient by up to a quarter, or by 0.04 × 10²¹ V/m² where it is small.", "Where the asymmetry is near 1, Vzz's sign and axis say little.", "The remaining notes are on the crystal's structure and ground state.", "The ground state's Fermi level lies about 0.2 eV below a gap of about 0.5 eV, with 1 hole between them for every 40 atoms."]}, "run_times": {"this_property": ["r²SCAN single point with electric field gradients, 2 runs (40 atoms, spin-polarised): 9.4 min (120 k-points) and 20 min (200 k-points) on 16 vCPUs (Intel Xeon).", "r²SCAN single point (40 atoms, 192 k-points, spin-polarised): 18 min on 16 vCPUs (Intel Xeon).", "Together these used 13 vCPU-hours."]}}